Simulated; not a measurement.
{"subject": "Diffusion of one W adatom on Cu(111) under 3% of biaxial compression", "series": ["Adatoms on Cu(111) under 3% of biaxial compression, in which the adatom changes", "W adatoms on Cu(111), under strain, in which the biaxial strain changes"], "substrate": "The cell has Cu₆₄ and one adatom, in 9.77 × 9.77 Å at 60°, and is 21.7 Å high. It was cut from the fcc crystal (a = 3.561 Å in r²SCAN+rVV10), with close-packed rows along x, and its lowest 32 atoms are held. The clean slab was relaxed in each semilocal method, also from one random shake, which found nothing lower by over 0.02 eV. No other reconstruction was tried, whatever the real face does.", "method": {"r²SCAN+rVV10": "Plane-wave PAW in the DFT code, with a cutoff of 450 eV (the middle of a smooth one), 3 × 3 k-points centred on Γ, Gaussian smearing of 0.15 eV extrapolated to zero, and a dipole correction. Spin is collinear, with a free moment. Each site and saddle is converged to 0.03 eV/Å on DFT's own forces, and each saddle's DFT curvature along its path is negative or nearly zero, unless a doubt says otherwise. Forces had an SCF tolerance of 1e-6 eV an atom, which is looser than the default. Each energy had the default, and the program's search for lower electronic states.", "PBEsol": "Converged in the same way at its own lattice constant (+0.1%), with a cutoff of 420 eV. Its points began at r²SCAN+rVV10's, and it had no search of its own for other sites or paths.", "RPBE": "Converged in the same way at its own lattice constant (+3.2%), with a cutoff of 420 eV. Its points began at r²SCAN+rVV10's, and it had no search of its own for other sites or paths.", "search": "The learned potential PET-MAD-S v1.6.0 and then PET-OMat-S v1.0.0, corrected to this case's 20 r²SCAN+rVV10 points, proposed the structures. From 6 unlike places it found 2 sites and traced 2 paths between sites, and 6 exchanges with one surface atom, of which DFT followed the lowest if it came within about 0.6 eV of the hops. Every energy here is DFT's, but which sites a saddle joins, and the stability of each point in other directions, rest on that corrected potential. An exchange that DFT didn't follow can still end far below the adatom's lowest site.", "left_out": "The energies have no zero-point or thermal part, and no spin–orbit coupling. The cell is neutral, and the surface has no defects but those named."}, "known_errors": ["No measurement on a strained, capped, alloyed or partly covered metal was compared. Against 87 measured barriers on flat faces, mostly of metals, r²SCAN+rVV10's median error is 26% (0.08 eV), more often too high than too low, which misses our mark of 20%. Between cases that share an adatom or a substrate and differ by over 0.1 eV, it has the right order in 169 of 186 pairs, with a mean error of 47% of the mean difference. The measurements have errors too, and those of different laboratories sometimes differ severalfold. On the 67 that all three have, the median errors are 25% in r²SCAN+rVV10, 26% in PBEsol and 19% in RPBE.", "Against 26 measured adsorption energies of metal atoms, nearly all on metals, r²SCAN+rVV10's median error is 26% (0.53 eV; always guessing the measured median gives 15%), and it binds too strongly in 21. That misses our mark of 10%.", "A harder search from other starts, begun on another potential, was made for 24 random cases of this sort. It changed none of 31 barriers by over 0.03 eV, and 2 more had a value in only one of the searches. Rearranged structures are only met by chance, and it met one over 0.1 eV below the usual search's lowest in 1 of those cases. In one its lowest site was 1.6 eV (20%) higher.", "In 15 random cases on flat metals, two more layers with a finer k-mesh and more vacuum changed barriers by a mean of 0.01 eV (2% of their mean size) and at most 0.03 eV, and adsorption energies by a mean of 0.04 eV (1% or less of their mean size) and at most 0.14 eV. In 1 case the larger cell gave no barrier. In one more the two cells' lowest sites were unlike structures, 2.8 eV apart.", "In 11 random cases on flat metals, a wider cell changed barriers by a mean of 0.01 eV (3% of their mean size) and at most 0.07 eV, and adsorption energies by a mean of 0.04 eV (1% of their mean size) and at most 0.11 eV. In one more the two cells' lowest sites were unlike structures, 1.1 eV apart."], "meanings": "An adsorption energy is from the clean slab and the free atom, and is negative where the atom binds. A barrier for hopping is the highest saddle on the lowest route that was found from the adatom's lowest site to a copy of it, less that site's energy. A structure counts as rearranged, and not as a site, if an atom of the slab has left its place, or if the adatom lies over 2 Å below where it would touch the slab from above (by covalent radii).", "energies_eV": {"barrier for hopping, in the easiest direction": {"r²SCAN+rVV10": 0.024, "PBEsol": 0.043, "RPBE": 0.028}, "adsorption energy": {"r²SCAN+rVV10": -3.127, "PBEsol": -3.547, "RPBE": -2.534}}, "agreement_between_methods": ["The barrier for hopping spans 0.019 eV among these 3 methods, or 60% of their mean size.", "The adsorption energy spans 1.013 eV among these 3 methods, or 33% of their mean size.", "They agree on the sign of each energy that more than one of them gives."], "rates_per_second": {"about": "At 25, 100, 250 and 400 °C, for crossing one copy of that saddle from the site that its barrier counts from, by transition-state theory with no tunnelling or recrossing. Every method takes r²SCAN+rVV10's prefactors, which treat the adatom alone, on a held slab, as a quantum harmonic oscillator. The prefactors haven't been checked against measurements, and an error of 0.1 eV in a barrier changes a rate 49-fold at 25 °C and 5.6-fold at 400 °C.", "hopping, in the easiest direction": {"prefactor": "1.1e12, 1.1e12, 1.1e12, 1.1e12 (from vibrations of 0.9, 1.9 and 3.5 THz at the site, and 1.5 and 3.4 THz across the saddle)", "note": "The barrier is under 3 kT from 25 °C in r²SCAN+rVV10, PBEsol and RPBE. The motion is then no longer by separate hops, and the rate is only a scale.", "r²SCAN+rVV10": "4.5e11, 5.4e11, 6.7e11, 7.6e11", "PBEsol": "2.1e11, 3.0e11, 4.4e11, 5.4e11", "RPBE": "3.9e11, 4.8e11, 6.1e11, 7.1e11", "fastest_over_slowest": "2.1, 1.8, 1.5, 1.4"}}, "routes_in_r²SCAN+rVV10": {"barrier for hopping, in the easiest direction": "Routes of this height span the whole plane. On the corrected potential one of them has 3 moves, of 0.5, 0.6 and 1.5 Å, and advances by (-1.2, -2.1) Å."}, "sites_and_saddles_in_r²SCAN+rVV10": {"lowest site": {"place": "0.2 Å from a bridge", "nearest_neighbours_A": "2 Cu at 2.45, 1 Cu at 2.66, 1 Cu at 2.90", "height_over_the_clean_slab's_outermost_atom_A": 1.96, "most_displaced_atom_of_the_slab": "Cu, by 0.15 Å", "adatom's_Bader_charge_e": 0.3, "adatom's_Hirshfeld_moment_muB": 3.76, "cell's_moment_muB": 4.66, "change_in_the_work_function_eV": -0.82, "atoms_around_the_adatom_A": "W 0.00 0.00 0.00; Cu -1.29 -0.20 -2.08; Cu 1.29 -0.20 -2.08; Cu 0.00 1.90 -1.87; Cu 0.00 -2.26 -1.81; Cu -2.44 1.93 -1.93; Cu 2.45 1.93 -1.93; Cu -2.45 -2.31 -1.94; Cu 2.46 -2.32 -1.94; Cu -3.68 -0.20 -1.96; Cu 0.00 -0.90 -4.08; Cu 3.68 -0.20 -1.96"}, "saddle of the hop": {"energy_over_the_lowest_site_eV": 0.024, "place": "an hcp hollow (above an atom of the second layer)", "nearest_neighbours_A": "1 Cu at 2.48, 1 Cu at 2.51, 1 Cu at 2.52", "height_over_the_clean_slab's_outermost_atom_A": 1.99, "most_displaced_atom_of_the_slab": "Cu, by 0.09 Å", "adatom's_Bader_charge_e": 0.3, "adatom's_Hirshfeld_moment_muB": 3.82, "cell's_moment_muB": 4.68, "change_in_the_work_function_eV": -0.83, "adatom's_rough_share_of_the_motion_along_the_path": 0.8, "atoms_around_the_adatom_A": "W 0.00 0.00 0.00; Cu 1.18 0.71 -2.06; Cu -0.09 -1.47 -2.03; Cu -1.33 0.70 -2.02; Cu 2.35 -1.42 -1.92; Cu -0.08 2.79 -1.92; Cu -2.52 -1.43 -1.94; Cu -0.08 -0.02 -4.11; Cu 3.59 0.68 -1.99; Cu 2.37 2.81 -1.99"}, "other site 1": {"energy_over_the_lowest_site_eV": 0.002, "place": "an fcc hollow (above no atom of the second layer)", "nearest_neighbours_A": "1 Cu at 2.49, 1 Cu at 2.50, 1 Cu at 2.51", "height_over_the_clean_slab's_outermost_atom_A": 1.98, "most_displaced_atom_of_the_slab": "Cu, by 0.09 Å", "adatom's_Bader_charge_e": 0.3, "adatom's_Hirshfeld_moment_muB": 3.81, "cell's_moment_muB": 4.71, "change_in_the_work_function_eV": -0.83, "atoms_around_the_adatom_A": "W 0.00 0.00 0.00; Cu -0.04 1.40 -2.05; Cu 1.21 -0.78 -2.04; Cu -1.29 -0.77 -2.01; Cu 2.38 1.35 -1.90; Cu -2.47 1.35 -1.91; Cu -0.04 -2.86 -1.92; Cu 1.18 3.48 -1.98"}}, "clean_surface": {"work_function_eV": {"r²SCAN+rVV10": 5.09, "PBEsol": 5.06, "RPBE": 4.65}, "top_layer's_d_band_centre_from_the_Fermi_level_eV": {"r²SCAN+rVV10": {"Cu": -2.75}}}, "free_atom": {"moment_muB": {"r²SCAN+rVV10": 6.0, "PBEsol": 6.0, "RPBE": 6.0}, "note": "Each is that method's lowest state, while the real atom has 4 unpaired electrons (by ASE's table)."}, "run_times": ["r²SCAN+rVV10 relaxation of a bulk metal in the DFT code (1 atoms): 8 s on 8 vCPUs (AMD EPYC).", "r²SCAN+rVV10 relaxation of a clean slab (64 atoms): 264 s on 16 vCPUs (AMD EPYC).", "search for sites and paths on the learned potential PET-MAD-S v1.6.0 (65 atoms): 134 s on 8 vCPUs (Intel Xeon).", "r²SCAN+rVV10 single points that steer the search in the DFT code, 4 runs (65 atoms): 83 to 173 s each on 16 vCPUs (AMD EPYC, AMD EPYC 9755, Intel Xeon, Intel Xeon 6975P-C).", "search for sites and paths on the learned potential PET-OMat-S v1.0.0, corrected to the DFT points so far, 4 runs (65 atoms): 98 to 250 s each on 8 vCPUs (AMD EPYC, Intel Xeon).", "r²SCAN+rVV10 points that settle a minimum, and its search for lower states, in the DFT code, 2 runs (65 atoms): 383 to 442 s each on 16 vCPUs (AMD EPYC, Intel Xeon).", "r²SCAN+rVV10 points that settle a saddle, and its search for lower states, in the DFT code, 3 runs (65 atoms): 407 to 514 s each on 16 vCPUs (AMD EPYC).", "r²SCAN+rVV10 single point of a clean slab, with the search for lower states, in the DFT code (64 atoms): 266 s on 16 vCPUs (AMD EPYC).", "r²SCAN+rVV10 states of a free atom in the DFT code (1 atoms): 31 s on 8 vCPUs (AMD EPYC).", "r²SCAN+rVV10 single points for the adatom's vibrations in the DFT code, 2 runs (65 atoms): 432 to 596 s each on 16 vCPUs (AMD EPYC 9755, Intel Xeon 6975P-C).", "PBEsol relaxation of a bulk metal in the DFT code (1 atoms): 7 s on 8 vCPUs (AMD EPYC).", "PBEsol relaxation of a clean slab, 2 runs (64 atoms): 10 to 132 s each on 16 vCPUs (AMD EPYC).", "PBEsol single point of a clean slab, with the search for lower states, in the DFT code (64 atoms): 185 s on 16 vCPUs (AMD EPYC).", "PBEsol states of a free atom in the DFT code (1 atoms): 13 s on 8 vCPUs (AMD EPYC).", "PBEsol points that settle a minimum, and its search for lower states, in the DFT code, 2 runs (65 atoms): 223 to 341 s each on 16 vCPUs (AMD EPYC, Intel Xeon).", "PBEsol points that settle a saddle, and its search for lower states, in the DFT code, 3 runs (65 atoms): 227 to 266 s each on 16 vCPUs (AMD EPYC).", "RPBE relaxation of a bulk metal in the DFT code (1 atoms): 6 s on 8 vCPUs (AMD EPYC).", "RPBE relaxation of a clean slab, 2 runs (64 atoms): 21 to 143 s each on 16 vCPUs (AMD EPYC).", "RPBE single point of a clean slab, with the search for lower states, in the DFT code (64 atoms): 202 s on 16 vCPUs (AMD EPYC).", "RPBE states of a free atom in the DFT code (1 atoms): 13 s on 8 vCPUs (AMD EPYC).", "RPBE points that settle a minimum, and its search for lower states, in the DFT code, 2 runs (65 atoms): 177 to 250 s each on 16 vCPUs (AMD EPYC).", "RPBE points that settle a saddle, and its search for lower states, in the DFT code, 3 runs (65 atoms): 226 to 701 s each on 16 vCPUs (AMD EPYC, Intel Xeon)."]}